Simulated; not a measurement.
{"formula": "HfNiZn", "space_group": "P-62m", "property": "orbital make-up of the electronic states", "method": {"name": "r²SCAN, with Löwdin's projections of the states", "program": "our DFT code", "known_error": "In our tests on 61 crystals, our DFT code and VASP agreed within 0.05 eV on a centre and 1 point on a share nine times in ten, but another choice of orbitals often changes a share by 10 to 60% of itself, and typically moves a centre by 0.1 eV, or by 0.3 for an early metal's d and 0.7 for a metal's p."}, "notes": ["Our DFT code projects the states on free atoms' orbitals, made orthogonal by Löwdin's method, and our own script averages over energy, so counts and shares are approximate.", "A shell's centre is the mean energy of the middle 80% of its filled states, over all its element's atoms, and its marks are the means around their 10% and 90% points. Its count includes its share of the bonds, so a formally empty shell has one too.", "In our tests against measurement (in arXiv:1505.05245 and arXiv:2007.11150), r²SCAN put the d states of Zn and Cd 1.6 to 3.2 eV too high.", "Energies are from the Fermi level, and states are counted down to −12 eV, or −17 for Hf 5d and Zn 3d. A shell may have gaps between its marks, so its centre is a mean and needn't be a level. Weight in a distant band can pull a mark far out, and the centre too.", "Densities of states are of both spins, and are converged to about 5%, except beside narrow peaks and in dips. Those at the Fermi level are averaged over about 0.1 eV, so beside a steep edge they take in its tail.", "The rest of the states lies in shells that aren't named, such as most elements' outer s, or in no orbital, as between the atoms. Most metals' empty p shells aren't projected on, so their neighbours' counts and shares take in part of that weight.", "These states are calculated without spin–orbit coupling, which would split Hf 5d."], "structure": {"cell": {"a": 6.789, "c": 3.385}, "sites": [["Hf", "3f", 0.4057, 0, 0], ["Ni", "1a", 0, 0, 0], ["Ni", "2d", "1/3", "2/3", 0.5], ["Zn", "3g", 0.7422, 0, 0.5]], "relaxed_in": "r²SCAN", "starting_structure": "a calculated one from the Alexandria database"}, "values": {"filled_shells": {"Hf 5d": {"electrons_per_atom": 3.4, "centre_eV": -2.44, "lower_mark_eV": -5.6, "upper_mark_eV": -0.3}, "Ni 3d": {"electrons_per_atom": 8.9, "centre_eV": -2.26, "lower_mark_eV": -3.3, "upper_mark_eV": -1.3}, "Zn 3d": {"electrons_per_atom": 9.9, "centre_eV": -7.29, "lower_mark_eV": -7.5, "upper_mark_eV": -7.0}}, "states_at_the_fermi_level_per_eV_per_atom": 0.63, "mean_states_per_eV_per_atom_in_ranges_from_the_fermi_level": {"−1.5 to 0 eV": 0.63, "−0.3 to 0 eV": 0.66, "0 to 0.3 eV": 0.65, "0 to 1.5 eV": 0.49}, "shares_at_the_fermi_level_percent": {"Hf 5d": 49, "Ni 3d": 21, "Zn 3d": 1, "the rest": 30}, "states_at_the_fermi_level_per_eV_per_atom_of_its_element": {"Hf 5d": 0.92, "Ni 3d": 0.39, "Zn 3d": 0.015}}, "ground_state": {"method": "r²SCAN", "program": "our DFT code", "energy_above_hull_meV_per_atom": 0, "magnetic_order": "none"}, "notes_on_the_results": {"notes": ["Within 1.5 eV of the Fermi level the density of states, per eV and atom and averaged over about 0.1 eV, is highest (0.90) at the lower end of that range. Within 1.5 eV of the Fermi level it is lowest (0.24) at +1.25 eV."]}, "run_times": {"this_property": ["Our DFT code, r²SCAN single point with density of states (9 atoms, 396 k-points, 2,299-point k-mesh for the density of states): 64 s on 4 vCPUs (AMD EPYC)."]}}